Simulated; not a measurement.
{"formula": "MnNi2Ir6", "space_group": "P-1", "property": "Mössbauer parameters", "of": {"nucleus": "193Ir"}, "method": {"name": "r²SCAN", "program": "dft", "known_error": "These runs use the DFT code's usual PAW data, as the ground state did."}, "notes": ["The hyperfine field rests on the calculated magnetic order, leaves out its orbital and dipolar parts, which can be as large, and isn't given as a value. It has hardly been tested at this nucleus, and may be several times off.", "Spin–orbit coupling is left out, which can move the gradients at and beside Ir. In our tests it moved some heavy elements' by next to nothing, and Bi's in Bi₂Se₃ by over half.", "The gradients are those of the magnetic state, whose order, uneven filling of the orbitals or slight distortion can give a site a gradient or an asymmetry that the structure's symmetry forbids.", "Where the asymmetry is near 1, the signs and Vzz's axis say little.", "The remaining notes are on the crystal's structure and ground state.", "r²SCAN can give a metal moments that are too large, or that the real one lacks, and can choose the wrong order."], "structure": {"cell": {"a": 5.383, "b": 7.02, "c": 7.033, "alpha": 68.62, "beta": 78.87, "gamma": 78.7}, "sites": [["Mn", "2i", 0.0811, 0.1656, 0.0103], ["Ni", "2i", 0.0262, 0.719, 0.6705], ["Ni", "2i", 0.4745, 0.2785, 0.3274], ["Ir", "2i", 0.1382, 0.612, 0.3331], ["Ir", "2i", 0.1948, 0.0598, 0.6588], ["Ir", "2i", 0.2469, 0.5008, 0.0007], ["Ir", "2i", 0.3034, 0.94, 0.3404], ["Ir", "2i", 0.3604, 0.3894, 0.6669], ["Ir", "2i", 0.4154, 0.8374, 0.996]], "relaxed_in": "r²SCAN", "starting_structure": "a calculated one from the Alexandria database"}, "values": {"sites": {"Ir1": {"isomer_shift_mm_per_s": 0.51, "quadrupole_splitting_mm_per_s": 1.06, "Vzz_1e21_V_per_m2": 6.68, "asymmetry": 0.43, "Vzz_axis": "at 42° to its shortest bond (to Ir)", "contact_hyperfine_field_T": null}, "Ir2": {"isomer_shift_mm_per_s": 0.53, "quadrupole_splitting_mm_per_s": 0.86, "Vzz_1e21_V_per_m2": 5.52, "asymmetry": 0.27, "Vzz_axis": "at 50° to its shortest bond (to Ir)", "contact_hyperfine_field_T": null}, "Ir3": {"isomer_shift_mm_per_s": 0.51, "quadrupole_splitting_mm_per_s": -1.3, "Vzz_1e21_V_per_m2": -7.53, "asymmetry": 0.88, "Vzz_axis": "along a (towards a neighbouring Ir)", "contact_hyperfine_field_T": null}, "Ir4": {"isomer_shift_mm_per_s": 0.5, "quadrupole_splitting_mm_per_s": 1.25, "Vzz_1e21_V_per_m2": 7.75, "asymmetry": 0.55, "Vzz_axis": "at 61° to its shortest bond (to Ir)", "contact_hyperfine_field_T": null}, "Ir5": {"isomer_shift_mm_per_s": 0.42, "quadrupole_splitting_mm_per_s": 0.82, "Vzz_1e21_V_per_m2": 4.86, "asymmetry": 0.77, "Vzz_axis": "at 27° to its shortest bond (to Ni)", "contact_hyperfine_field_T": null}, "Ir6": {"isomer_shift_mm_per_s": 0.51, "quadrupole_splitting_mm_per_s": 0.74, "Vzz_1e21_V_per_m2": 4.27, "asymmetry": 0.87, "Vzz_axis": "at 41° to its shortest bond (to Ni)", "contact_hyperfine_field_T": null}}, "mean_isomer_shift_mm_per_s": 0.5}, "ground_state": {"method": "r²SCAN", "program": "dft", "energy_above_hull_meV_per_atom": 43, "magnetic_order": "antiferromagnetic"}, "notes_on_the_results": {"notes": ["The parameters are for atoms at rest. Velocities are for the γ ray of 73 keV. The splitting has the sign of eQVzz, for the ground level's tabulated quadrupole moment Q of +751 mb (Stone, IAEA, INDC(NDS)-0833, 2021). A site's number counts its element's sites in the structure's order.", "At Ir1 the calculation gives a contact hyperfine field of size 10.0 T.", "At Ir2 the calculation gives a contact hyperfine field of size 10.3 T.", "At Ir3 the calculation gives a contact hyperfine field of size 1.0 T.", "At Ir4 the calculation gives a contact hyperfine field of size 14.0 T.", "At Ir5 the calculation gives a contact hyperfine field of size 10.8 T.", "At Ir6 the calculation gives a contact hyperfine field of size 4.8 T.", "By Löwdin's projections in the DFT code, Ir1's d orbitals hold 7.90 electrons, and dxy + dx²−y² − (dxz + dyz)/2 − dz² is +0.02, with z along the axis of Vzz; Ir3's d orbitals hold 7.95 electrons, and dxy + dx²−y² − (dxz + dyz)/2 − dz² is −0.05, with z along the axis of Vzz; Ir4's d orbitals hold 7.90 electrons, and dxy + dx²−y² − (dxz + dyz)/2 − dz² is +0.04, with z along the axis of Vzz. These counts move charge from anions to cations, so they compare only between sites with like neighbours, and to about 0.03 electron. A positive imbalance makes Vzz more positive, but uneven p orbitals, which aren't counted, often outweigh it.", "The isomer shift is against Ir metal, from the density at the nucleus by a straight line that is fitted to the measured shifts of 7 sites. So few sites make the known error itself unsure, and five of them are complex ions, which we calculated in salts of our own choice."]}, "run_times": {"this_property": ["r²SCAN single point with electric field gradients (18 atoms, 768 k-points, spin-polarised): 6.3 min on 60 vCPUs (Intel Xeon).", "r²SCAN single point with electric field gradients on a coarser k-mesh as a check (18 atoms, 392 k-points, spin-polarised): 14 min on 16 vCPUs (Intel Xeon).", "r²SCAN single point (18 atoms, 392 k-points, spin-polarised): 15 min on 16 vCPUs (Intel Xeon).", "Together these used 14 vCPU-hours."]}}